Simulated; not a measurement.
{"formula": "LiMgIrH6", "space_group": "P-43m", "property": "Bader charges", "method": {"name": "r²SCAN, with Bader's analysis of the density", "program": "our DFT code", "known_error": "In our tests on over 100 crystals, our DFT code's and VASP's mean charges of an element differed by 0.01 e in the median, and by about 0.3 e at most, in perchlorates, where our DFT code's match a calculation with all the electrons."}, "notes": ["A Bader charge is not an oxidation state: in a salt it's usually smaller, and in an alloy it also counts how the atoms share the space.", "Our own script averages the atoms' charges, and gives any maximum of the density on a bond between two like atoms of a non-metal or metalloid to those atoms.", "The values leave out spin–orbit coupling.", "The remaining notes are on the crystal's structure and ground state.", "The gap in r²SCAN is typically 20 to 30% too narrow, by our tests."], "values": {"mean_charges_e": {"Li": 0.91, "Mg": 1.71, "Ir": -0.38, "H": -0.37}, "mean_basin_volumes_Å3": {"Li": 3.7, "Mg": 5.6, "Ir": 20.8, "H": 7.2}}, "structure": {"cell": {"a": 6.641}, "sites": [["Li", "1a", 0, 0, 0], ["Li", "3d", 0.5, 0, 0], ["Mg", "1b", 0.5, 0.5, 0.5], ["Mg", "3c", 0, 0.5, 0.5], ["Ir", "4e", 0.2578, 0.2578, 0.2578], ["H", "12i", 0.2495, 0.2495, 0.506], ["H", "12i", 0.2516, 0.2516, 0.0095]], "relaxed_in": "r²SCAN", "starting_structure": "a calculated one from the Materials Project"}, "ground_state": {"method": "r²SCAN", "program": "our DFT code", "energy_above_hull_meV_per_atom": 0, "magnetic_order": "none"}, "run_times": {"this_property": ["Our DFT code, r²SCAN single point with Bader charges (36 atoms, 128 k-points): 35 s on 4 vCPUs (Intel Xeon)."]}}